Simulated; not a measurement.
{"defect": "interstitial H", "place": "2.1 Å from the electrode's outer plane at interface 1", "stack": "amorphous HfO₂ between TaN(001) electrodes", "series": ["Interstitial H, in a stack of amorphous HfO₂ between TaN(001) electrodes, by its depth", "Interstitials at interface 1, in a stack of amorphous HfO₂ between TaN(001) electrodes, by the element", "Interstitial H at the interface, for amorphous HfO₂ between electrodes, by the electrode"], "model": "The clean cell has 301 atoms and an area of 126 Å², with sides of 11.2 and 11.2 Å. It repeats the electrode and the oxide with no vacuum, so it's a shorted capacitor with two interfaces, whose outer planes of metal are 18.6 Å apart. The electrode is 5 atomic planes of stoichiometric rock-salt TaN(001). It has r²SCAN's lattice. The oxide has its exact formula, with no further oxygen for the electrode. So thin a glass lies partly in layers along the electrodes. The learned potential PET-MAD melted the oxide and cooled it over 19 ps to its bulk's density, with springs that kept the electrode whole and the layers from mixing. r²SCAN took the lowest of 3 such stacks, moved oxygen between its faces and its middle to let out a frozen charge, tried 28 local disturbances on it (none of the last round lowered it by over 0.06 eV), and relaxed its atoms and period. It is one model, and a real interface has many structures. A barrier comes from a straight line through the oxide's inner potentials, extended towards the metal, though in a glass they can bend. ", "method": "Plane-wave PAW DFT, with waves that fade out about a cutoff of 510 eV and end at 561, a shifted 2×2×1 k-mesh and 0.2 eV of Gaussian smearing, extrapolated to none. The meta-GGA r²SCAN relaxed all the atoms. The screened hybrid HSE06, the meta-GGA LAK and the GGA PBEsol are single points on its structures. Each functional's last run had a search for lower electronic states, and a free spin unless a note says otherwise. A hybrid gives the oxide the widest gap of these, and is the least suited to the metal. The learned potential PET-MAD tried it in 14 voids of this region, and relaxed 27 more starts around the best. r²SCAN relaxed 3 of the resulting forms. Before r²SCAN's lowest form was chosen, another learned potential relaxed 64 distortions of the best so far, and r²SCAN relaxed 3 of the new forms that it gave. The lattice is the clean stack's. Every formation energy includes r²SCAN's step to a 4×4×1 mesh, which is +0.04 eV. The oxide's band edges are its bulk's in the same functional, lined up by the potential at its inner atoms. A glass's lie in the tails of its bands. The cell is neutral, so any charge on the defect comes from the electrodes, whose Fermi level sets it. Every value is for this cell's 8.0 × 10¹³ defects per cm², with no correction to a lone defect. Inside the oxide that density favours smaller charges, lowers a positive defect's levels and raises a negative one's. No value has vibrations or temperature.", "known_errors": "Against 10 measured barriers for electrons, in stacks with stoichiometric interfaces, HSE06 was 1.34 eV off on average (42% of their size), mostly too low. That failed our check, as it did no better between like cases than predicting no change. Against 8 measured barriers for electrons, in stacks with oxidised interfaces, HSE06 was 0.80 eV off on average (25% of their size), mostly too low. That failed our check, as it did no better between like cases than predicting no change. A defect's shift of the barrier had the measured sign in 9 of 9 cases in HSE06, as a median over sites, though 7 of those medians were under 0.1 eV. No formation energy or size of a shift was checked. Where this model's barriers differ from a real gate's, a defect inside the oxide can take another charge there, and its energy differs by about its charge times that. In r²SCAN, doubling the cell's area (at one k-point) lowered the formation energies of charged defects inside the oxide by 0.07 to 0.21 eV in HfO₂ (four cases, averaging 3.5% of their mean size) and by 0.4 to 0.5 eV in SiO₂ (three, 23%). It moved two in amorphous Al₂O₃ by −0.1 and +0.7 eV, the second of which had rebuilt the small cell's glass, and two at an interface by up to 0.06 eV. A harder search, from other random starts, agreed within 0.02 eV in 22 of 23 sampled cases, and lowered one O vacancy in a glass by 1.4 eV (23%). Both used only PET-MAD. Further starts from another learned potential lowered 5 of 50 cases by over 0.1 eV, by a median of 0.4 eV (19%) and up to 4.8, and the method says whether this case had those. No search annealed, so a lower form can still be missed, above all in a glass.", "notes": ["The barrier's shift is this form's, and not the defect's in general. In r²SCAN another form, in which no atom has left its site, is 0.22 eV higher, and at this cell's density shifts it by −0.04 eV instead of +0.11."], "conventions": "A formation energy exchanges atoms with H₂ molecules. Edges and peaks count from the Fermi level, and the near atoms' places from the defect, with z rising through the oxide from interface 1 to 2. The barrier runs from the Fermi level to the oxide's conduction edge. The bands' shift fades towards a far electrode because the two are shorted. The barrier's shift follows that of the bands back to the nearer interface, and a positive one raises the electrode's effective work function. A peak is one in the density of Kohn–Sham states on the oxide's atoms near the defect, between −5 and +2.8 eV, and isn't a charge transition level. An orbital of both spins that lay wholly on those atoms would count as two states.", "formation_energy_eV": {"HSE06": -0.53, "LAK": -0.65, "r²SCAN": -0.6, "PBEsol": -0.41}, "shift_of_that_barrier_eV": {"HSE06": 0.11, "LAK": 0.11, "r²SCAN": 0.11, "PBEsol": 0.11}, "agreement_of_the_functionals": {"formation_energy": "the same sign in all, with a spread of 0.24 eV, or 44% of its mean size", "shift_of_the_barrier": "the same sign in all, with a spread of 0.00 eV, or 0% of its mean size"}, "relaxed_structure": {"r²SCAN": {"bonds_angstrom": {"H302": {"Ta110": 2.0, "Hf269": 2.02, "Hf232": 2.05}}, "new_bonds_between_host_atoms_angstrom": {"N105–Hf269": 2.23}, "broken_bonds_angstrom": {"Ta81–N105": 3.64, "N105–Ta109": 3.42, "N105–Ta130": 3.43, "O212–Hf265": 3.42, "O233–Hf265": 3.12}, "largest_move_of_a_host_atom_angstrom": {"within 5 Å": 1.43, "beyond": 0.21}, "near_atoms_angstrom": {"H302": [0.0, 0.0, 0.0], "Ta110": [0.69, -0.52, -1.8], "Hf269": [0.66, 1.9, 0.22], "Hf232": [-1.51, -1.25, 0.57], "N105": [2.12, 0.48, -0.69], "N108": [-1.34, -0.98, -1.61], "O132": [0.27, -1.64, 1.7], "O256": [-2.23, 1.18, -0.12], "N120": [0.25, 1.8, -1.94], "O233": [1.33, 1.1, 2.27], "O199": [-0.82, 2.23, 1.67], "Ta128": [-1.85, 1.1, -2.23], "O292": [-1.97, -0.36, 2.46], "Hf165": [1.04, -3.13, 0.43], "O187": [-0.93, -3.21, -0.15], "Hf213": [0.0, -0.51, 3.36], "N107": [1.19, -2.64, -1.79]}}}, "other_minima_without_the_electronic_search": {"r²SCAN": [{"eV_higher": 0.22, "bonded_to": "two Hf and one Ta"}, {"eV_higher": 0.3, "bonded_to": "two Hf and one Ta"}, {"eV_higher": 0.33, "bonded_to": "two Hf and one Ta"}]}, "electrons": {"HSE06": {"oxide_edges_nearest_the_defect_in_the_clean_stack_eV": {"valence": -4.27}, "those_edges_as_the_layer_of_defects_shifts_them_eV": {"valence": -4.18, "conduction": 1.37}, "peaks_that_it_adds_in_that_gap": "none found", "bader_electrons_gained_by_the_electrode": -0.19, "bader_charges": {"H302": -0.58, "Ta110": 1.74, "Hf269": 2.57, "Hf232": 2.62}, "their_changes_from_the_clean_stack": {"Ta110": 0.57, "Hf269": 0.29, "Hf232": 0.01}, "spin_on_the_near_atoms_muB": 0.0, "shift_of_the_oxide's_bands_eV_by_distance_from_that_interface": {"4 Å": 0.09, "7 Å": 0.06, "10 Å": 0.04, "12 Å": 0.02, "15 Å": 0.0}}, "LAK": {"oxide_edges_nearest_the_defect_in_the_clean_stack_eV": {"valence": -3.65}, "those_edges_as_the_layer_of_defects_shifts_them_eV": {"valence": -3.56, "conduction": 1.02}, "peaks_that_it_adds_in_that_gap": "none found", "bader_electrons_gained_by_the_electrode": -0.2, "bader_charges": {"H302": -0.62, "Ta110": 1.81, "Hf269": 2.59, "Hf232": 2.64}, "their_changes_from_the_clean_stack": {"Ta110": 0.6, "Hf269": 0.32, "Hf232": 0.02}, "spin_on_the_near_atoms_muB": 0.0, "shift_of_the_oxide's_bands_eV_by_distance_from_that_interface": {"4 Å": 0.08, "7 Å": 0.06, "10 Å": 0.04, "12 Å": 0.02, "15 Å": 0.0}}, "r²SCAN": {"oxide_edges_nearest_the_defect_in_the_clean_stack_eV": {"valence": -3.52}, "those_edges_as_the_layer_of_defects_shifts_them_eV": {"valence": -3.44, "conduction": 1.01}, "peaks_that_it_adds_in_that_gap": "none found", "bader_electrons_gained_by_the_electrode": -0.16, "bader_charges": {"H302": -0.59, "Ta110": 1.71, "Hf269": 2.53, "Hf232": 2.58}, "their_changes_from_the_clean_stack": {"Ta110": 0.55, "Hf269": 0.3, "Hf232": 0.02}, "spin_on_the_near_atoms_muB": 0.0, "shift_of_the_oxide's_bands_eV_by_distance_from_that_interface": {"4 Å": 0.08, "7 Å": 0.07, "10 Å": 0.04, "12 Å": 0.02, "15 Å": 0.0}}, "PBEsol": {"oxide_edges_nearest_the_defect_in_the_clean_stack_eV": {"valence": -3.16}, "those_edges_as_the_layer_of_defects_shifts_them_eV": {"valence": -3.08, "conduction": 0.81}, "peaks_that_it_adds_in_that_gap": "none found", "bader_electrons_gained_by_the_electrode": -0.13, "bader_charges": {"H302": -0.53, "Ta110": 1.6, "Hf269": 2.4, "Hf232": 2.45}, "their_changes_from_the_clean_stack": {"Ta110": 0.48, "Hf269": 0.27, "Hf232": 0.01}, "spin_on_the_near_atoms_muB": 0.0, "shift_of_the_oxide's_bands_eV_by_distance_from_that_interface": {"4 Å": 0.08, "7 Å": 0.07, "10 Å": 0.04, "12 Å": 0.03, "15 Å": 0.01}}}, "run_times": ["survey of an interstitial's places with the learned potential PET-MAD (302 atoms): 123 s on 16 vCPUs (Intel Xeon).", "search of the defect's forms with the learned potential PET-MAD (302 atoms): 365 s on 16 vCPUs (AMD EPYC).", "relaxation with r²SCAN, 7 runs (301 to 302 atoms): 140 to 921 s each on 32 vCPUs (AMD EPYC, Intel Xeon).", "single point with r²SCAN, 4 runs (301 to 302 atoms): 437 to 6,101 s each on 32 vCPUs (AMD EPYC, Intel Xeon).", "relaxations with a learned potential, and not DFT (302 atoms): 16 s on one shared H100.", "single point with HSE06 (301 atoms): 314 s on one H200.", "single point with HSE06 (302 atoms): 417 s on one H100.", "single point with LAK, 2 runs (301 to 302 atoms): 1,322 to 2,953 s each on 32 vCPUs (AMD EPYC).", "single point with PBEsol, 2 runs (301 to 302 atoms): 747 to 2,246 s each on 32 vCPUs (AMD EPYC)."]}